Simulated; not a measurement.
{"formula": "NiGe", "space_group": "P6/mmm", "property": "orbital make-up of the electronic states", "method": {"name": "r²SCAN, with Löwdin's projections of the states", "program": "our DFT code", "known_error": "In our tests on 61 crystals, our DFT code and VASP agreed within 0.05 eV on a centre and 1 point on a share nine times in ten, but another choice of orbitals often changes a share by 10 to 60% of itself, and typically moves a centre by 0.1 eV, or by 0.3 for an early metal's d and 0.7 for a metal's p."}, "notes": ["Our DFT code projects the states on free atoms' orbitals, made orthogonal by Löwdin's method, and our own script averages over energy, so counts and shares are approximate.", "A shell's centre is the mean energy of the middle 80% of its filled states, over all its element's atoms, and its marks are the means around their 10% and 90% points. Its count includes its share of the bonds, so a formally empty shell has one too.", "Energies are from the Fermi level, and states are counted down to −12 eV, or −17 for Ge 4s and Ge 4p. A shell may have gaps between its marks, so its centre is a mean and needn't be a level. Weight in a distant band can pull a mark far out, and the centre too.", "Densities of states are of both spins, and are converged to about 5%, except beside narrow peaks and in dips. Those at the Fermi level are averaged over about 0.1 eV, so beside a steep edge they take in its tail.", "The rest of the states lies in shells that aren't named, such as most elements' outer s, or in no orbital, as between the atoms. Most metals' empty p shells aren't projected on, so their neighbours' counts and shares take in part of that weight."], "structure": {"cell": {"a": 4.959, "c": 3.919}, "sites": [["Ni", "3f", 0.5, 0, 0], ["Ge", "1a", 0, 0, 0], ["Ge", "2d", "1/3", "2/3", 0.5]], "relaxed_in": "r²SCAN", "starting_structure": "a calculated one from the Open Quantum Materials Database"}, "values": {"filled_shells": {"Ni 3d": {"electrons_per_atom": 8.9, "centre_eV": -2.59, "lower_mark_eV": -4.5, "upper_mark_eV": -1.1}, "Ge 4s": {"electrons_per_atom": 1.5, "centre_eV": -9.38, "lower_mark_eV": -11.9, "upper_mark_eV": -4.4}, "Ge 4p": {"electrons_per_atom": 2.8, "centre_eV": -4.32, "lower_mark_eV": -8.4, "upper_mark_eV": -1.1}}, "states_at_the_fermi_level_per_eV_per_atom": 0.59, "mean_states_per_eV_per_atom_in_ranges_from_the_fermi_level": {"−1.5 to 0 eV": 0.62, "−0.3 to 0 eV": 0.62, "0 to 0.3 eV": 0.61, "0 to 1.5 eV": 0.43}, "shares_at_the_fermi_level_percent": {"Ni 3d": 52, "Ge 4p": 37, "Ge 4s": 8, "the rest": 3}, "states_at_the_fermi_level_per_eV_per_atom_of_its_element": {"Ni 3d": 0.61, "Ge 4s": 0.099, "Ge 4p": 0.43}}, "ground_state": {"method": "r²SCAN", "program": "our DFT code", "energy_above_hull_meV_per_atom": 95, "magnetic_order": "none"}, "notes_on_the_results": {"notes": ["Within 1.5 eV of the Fermi level the density of states, per eV and atom and averaged over about 0.1 eV, is highest (1.86) at the lower end of that range. Within 1.5 eV of the Fermi level it is lowest (0.29) at −0.80 eV.", "The remaining notes are on the crystal's structure and ground state.", "The crystal lies 95 meV per atom above another structure of this formula, a measured one (COD 9008935) in space group Pnma."]}, "run_times": {"this_property": ["Our DFT code, r²SCAN single point with density of states (6 atoms, 576 k-points, 3,825-point k-mesh for the density of states): 24 s on 4 vCPUs (AMD EPYC)."]}}